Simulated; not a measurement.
{"formula": "Cs2NaHoI6", "space_group": "I4/m", "property": "effective masses", "method": {"name": "r²SCAN+rVV10 without spin–orbit coupling or phonons, as the bare bands' conductivity masses, averaged over each edge's carriers at 300 K", "program": "Our DFT code and BoltzTraP2 26.3.1", "known_error": "We have no test with 4f electrons in the core, and in our tests against HSE06 with spin–orbit coupling, r²SCAN's mean masses were 8% off for the electrons of 12 semiconductors and 13% off for the holes of nine, which were mostly too light."}, "notes": ["A carrier's mass is the harmonic mean over directions.", "The distance to the next band is the least at one k-point, among the states within 0.1 eV of the edge.", "Spin–orbit coupling on its heavy atoms can change the masses markedly.", "Real 4f levels, which are left out, can lie within the gap, and then take the place of a band edge.", "Coordinates of k are in the reciprocal axes of the conventional cell.", "The remaining notes are on the crystal's structure and ground state.", "Ho is calculated as trivalent, with its 4f electrons held in the core, so their moment and levels are left out. Its PAW file is pslibrary's, regenerated with an added f projector that was set by agreement with VASP.", "The gap in r²SCAN+rVV10 is usually too narrow, but the 4f levels that are left out, above all Pr's and Tb's, can really lie inside a wide gap, and make the real one narrower still.", "With spin–orbit coupling a gap in r²SCAN+rVV10 is usually too narrow, so it needn't be nearer the real one than the gap without.", "The ground state's values with spin–orbit coupling are our DFT code's without it, plus the changes that VASP finds in r²SCAN, since our DFT code can't add it with our PAW files that hold 4f electrons in the core."], "caution": "The crystal's structure or ground state is in some doubt; see the notes after the results.", "structure": {"cell": {"a": 8.392, "c": 12.391}, "sites": [["Cs", "4d", 0, 0.5, 0.25], ["Na", "2a", 0, 0, 0], ["Ho", "2b", 0, 0, 0.5], ["I", "4e", 0, 0, 0.2571], ["I", "8h", 0.2019, 0.3063, 0]], "relaxed_in": "r²SCAN+rVV10", "starting_structure": "a calculated one, made by putting other elements into a structure from the Materials Project or the Crystallography Open Database and relaxing it with the learned potential PET-OMat"}, "values": {"electron_mass_mₑ": 1.6, "electron_masses_by_direction_mₑ": {"in the ab plane": 2.2, "along c": 1.1}, "electron_density_of_states_mass_mₑ": 4.8, "effective_density_of_conduction_states_at_300_K_per_cm3": 2.6e+20, "conduction_bottom_at": "Γ", "distance_to_the_next_conduction_band_eV": 0.0, "hole_mass_mₑ": 1.7, "hole_masses_by_direction_mₑ": {"in the ab plane": 2.7, "along c": 0.99}, "hole_density_of_states_mass_mₑ": 5.7, "effective_density_of_valence_states_at_300_K_per_cm3": 3.4e+20, "valence_top_at": "zone-boundary point k = (0.5, 0.5, 0)", "distance_to_the_next_valence_band_eV": 0.0}, "ground_state": {"method": "r²SCAN+rVV10", "program": "our DFT code", "energy_above_hull_meV_per_atom": 3, "magnetic_order_without_4f_moments": "none"}, "notes_on_the_results": {"notes": ["The conduction band comes within 0.02 eV of its bottom at a point near k = (0.2, 0.2, 0) too.", "Two bands meet at the conduction bottom, to within 5 meV.", "The valence band comes within 0.02 eV of its top at a point near k = (0.2, 0.2, 0) too.", "The remaining notes are on the crystal's structure and ground state.", "The ground state's band edges weren't searched for again with spin–orbit coupling, so its gap with that may be too wide."]}, "run_times": {"this_property": ["Our DFT code, r²SCAN+rVV10 single point with band energies, 3 runs (10 atoms, 3×3×3 k-mesh): from 13 s (bands at 2 k-points) to 23 s (bands at 21 k-points) on 4 vCPUs (Intel Xeon), summing to 56 s.", "Our DFT code, r²SCAN+rVV10 single point with band energies, 4 runs (10 atoms, 3×3×3 k-mesh): from 26 s (bands at 256 k-points) to 40 s (bands at 320 k-points) on 16 vCPUs (Intel Xeon), summing to 2.2 min.", "BoltzTraP2, band interpolation and Boltzmann transport (10 atoms, 9 bands, 423 irreducible k-points): 9 s on 4 vCPUs (Intel Xeon).", "Together these used 39 vCPU-minutes."]}}